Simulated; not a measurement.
{"formula": "LiGa(SeO3)2", "space_group": "I-42d", "property": "Bader charges", "method": {"name": "r²SCAN, with Bader's analysis of the density", "program": "our DFT code", "known_error": "In our tests on over 100 crystals, our DFT code's and VASP's mean charges of an element differed by 0.01 e in the median, and by about 0.3 e at most, in perchlorates, where our DFT code's match a calculation with all the electrons."}, "notes": ["A Bader charge is not an oxidation state: in a salt it's usually smaller, and in an alloy it also counts how the atoms share the space.", "Our own script averages the atoms' charges, and gives any maximum of the density on a bond between two like atoms of a non-metal or metalloid to those atoms.", "The remaining notes are on the crystal's structure and ground state.", "The gap in r²SCAN is typically 20 to 30% too narrow, by our tests."], "structure": {"cell": {"a": 10.565, "c": 9.878}, "sites": [["Li", "8d", 0.0645, 0.25, 0.125], ["Ga", "8d", 0.788, 0.25, 0.125], ["Se", "16e", 0.0536, 0.7254, 0.841], ["O", "16e", 0.0726, 0.7061, 0.253], ["O", "16e", 0.0825, 0.2046, 0.7906], ["O", "16e", 0.1596, 0.6827, 0.4978]], "relaxed_in": "r²SCAN", "starting_structure": "a measured one from the Crystallography Open Database"}, "values": {"mean_charges_e": {"Li": 0.91, "Ga": 2.07, "Se": 2.09, "O": -1.19}, "mean_basin_volumes_Å3": {"Li": 3.1, "Ga": 6.9, "Se": 17.0, "O": 15.0}}, "ground_state": {"method": "r²SCAN", "program": "our DFT code", "energy_above_hull_meV_per_atom": 0, "magnetic_order": "none"}, "notes_on_the_results": {"notes": ["The basins leave out 3% of the cell, where the density is under 0.001 electrons per bohr³."]}, "run_times": {"this_property": ["Our DFT code, r²SCAN single point with Bader charges (40 atoms, 72 k-points): 32 s on 16 vCPUs (AMD EPYC)."]}}